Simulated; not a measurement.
{"formula": "CsYSnTe3", "space_group": "P2_1/m", "property": "orbital make-up of the electronic states", "method": {"name": "r²SCAN+rVV10, with Löwdin's projections of the states", "program": "our DFT code", "known_error": "In our tests on 61 crystals, our DFT code and VASP agreed within 0.05 eV on a centre and 1 point on a share nine times in ten, but another choice of orbitals often changes a share by 10 to 60% of itself, and typically moves a centre by 0.1 eV, or by 0.3 for an early metal's d and 0.7 for a metal's p."}, "notes": ["Our DFT code projects the states on free atoms' orbitals, made orthogonal by Löwdin's method, and our own script averages over energy, so counts and shares are approximate.", "A shell's centre is the mean energy of the middle 80% of its filled states, over all its element's atoms, and its marks are the means around their 10% and 90% points. Its count includes its share of the bonds, so a formally empty shell has one too.", "Energies are from the valence-band top, and states are counted down to −17 eV. A shell may have gaps between its marks, so its centre is a mean and needn't be a level. Weight in a distant band can pull a mark far out, and the centre too.", "The shares of the highest filled and the lowest empty state are means over any states that are degenerate with them. Those within 0.3 eV can differ, since a flatter band nearby can outweigh that state.", "The rest of the states lies in shells that aren't named, such as most elements' outer s, or in no orbital, as between the atoms. Most metals' empty p shells aren't projected on, so their neighbours' counts and shares take in part of that weight.", "The empty d shell of Cs isn't projected on, so the other atoms' shares take in part of that weight.", "The d shell of Y is wide enough to take in part of the neighbours' states, so its weight in the filled states can be too high.", "These states are calculated without spin–orbit coupling, which would split Cs 5p, Sn 5p and Te 5p.", "The remaining notes are on the crystal's structure and ground state.", "Without spin–orbit coupling, a narrow gap in r²SCAN+rVV10 of a compound of Sb, Te, Hg or Tl can be too wide as well as too narrow.", "With spin–orbit coupling a gap in r²SCAN+rVV10 is usually too narrow, so it needn't be nearer the real one than the gap without."], "values": {"filled_shells": {"Cs 5p": {"electrons_per_atom": 6.0, "centre_eV": -8.93, "lower_mark_eV": -9.1, "upper_mark_eV": -8.8}, "Y 4d": {"electrons_per_atom": 1.8, "centre_eV": null, "lower_mark_eV": null, "upper_mark_eV": -1.3}, "Sn 5s": {"electrons_per_atom": 1.7, "centre_eV": -6.48, "lower_mark_eV": -10.4, "upper_mark_eV": -1.1}, "Sn 5p": {"electrons_per_atom": 2.2, "centre_eV": null, "lower_mark_eV": null, "upper_mark_eV": -1.2}, "Te 5s": {"electrons_per_atom": 1.8, "centre_eV": -10.66, "lower_mark_eV": -11.4, "upper_mark_eV": -8.3}, "Te 5p": {"electrons_per_atom": 4.6, "centre_eV": -2.03, "lower_mark_eV": -3.6, "upper_mark_eV": -0.9}}, "shares_within_0.3_eV_of_the_valence_band_top_percent": {"Te 5p": 64, "Sn 5s": 19, "Sn 5p": 9, "Y 4d": 4, "Te 5s": 1, "the rest": 3}, "shares_within_0.3_eV_of_the_conduction_band_bottom_percent": {"Sn 5p": 46, "Te 5p": 22, "Sn 5s": 14, "Te 5s": 5, "Y 4d": 3, "the rest": 10}, "shares_of_the_highest_filled_state_percent": {"Te 5p": 67, "Sn 5s": 18, "Sn 5p": 9, "Y 4d": 1, "Te 5s": 1, "the rest": 4}, "shares_of_the_lowest_empty_state_percent": {"Sn 5p": 47, "Te 5p": 18, "Sn 5s": 13, "Te 5s": 8, "Y 4d": 3, "the rest": 11}}, "structure": {"cell": {"a": 9.72, "b": 4.41, "c": 12.057, "beta": 111.34}, "sites": [["Cs", "2e", 0.2224, 0.25, 0.2711], ["Y", "2e", 0.6296, 0.25, 0.1557], ["Sn", "2e", 0.1276, 0.25, 0.5539], ["Te", "2e", 0.1278, 0.25, 0.7891], ["Te", "2e", 0.6039, 0.25, 0.8965], ["Te", "2e", 0.6579, 0.25, 0.4233]], "relaxed_in": "r²SCAN+rVV10", "starting_structure": "a calculated one from the Alexandria database"}, "ground_state": {"method": "r²SCAN+rVV10", "program": "our DFT code", "energy_above_hull_meV_per_atom": 6, "magnetic_order": "none"}, "notes_on_the_results": {"notes": ["Part of Y 4d lies far down, among the s bands, which pull its lower mark down to −9.2 eV, and can pull its centre too, which comes out at −2.65 eV, so neither is given as a value.", "Part of Sn 5p lies far down, among the s bands, which pull its lower mark down to −10.0 eV, and can pull its centre too, which comes out at −3.50 eV, so neither is given as a value.", "The highest energy at which Cs 5p holds most of the states is −8.71 eV, and the next band begins 1.10 eV above that."]}, "run_times": {"this_property": ["Our DFT code, r²SCAN+rVV10 single point with density of states (12 atoms, 54 k-points, 390-point k-mesh for the density of states): 43 s on 16 vCPUs (AMD EPYC)."]}}